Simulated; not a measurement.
{"formula": "Ag4SbTe", "space_group": "P4/mmm", "property": "optical response and colour of a metal", "method": {"name": "r²SCAN", "program": "dft", "known_error": "In our tests on 21 metals, its reflectance near 633 nm missed the measured one by 4 percentage points in the median, but by 19 to 28 in copper, TiN and AuAl₂, and in an earlier test by 38 in VN."}, "notes": ["The spectrum is that of independent particles, without local fields or spin–orbit coupling. The free electrons' damping isn't calculated, but taken as 0.1 eV. The transitions between bands are smeared by 0.1 eV, and their lifetimes, which would smooth peaks and dips, are left out.", "A reflectance is a flat surface's at normal incidence, and the colour is that of its mirror reflection in daylight. They and ε are means over polarisations. The film is free-standing and has that mean ε, and the sunlight is AM1.5G. The sphere is far smaller than the wavelength, and a value for a range is a mean over photon energy. The dip is the lowest clear local minimum from 390 to 750 nm, and its place is only rough.", "r²SCAN puts the filled d bands of Ag too high, so any transitions from them begin too low, in a true metal by some tenths of an eV.", "The lowest plasmon is taken as the first energy at which ε₁ rises through zero with an ε₂ under 2, or under 5 if that zero is sharp. The strongest peak of energy loss can lie far higher. Over 8 eV ε₁ often grazes zero, so the plasmon can be many eV wide, and another zero could have counted. Its energy hasn't been tested against measurement."], "structure": {"cell": {"a": 4.345, "c": 7.572}, "sites": [["Ag", "4i", 0, 0.5, 0.241], ["Sb", "1a", 0, 0, 0], ["Te", "1d", 0.5, 0.5, 0.5]], "relaxed_in": "r²SCAN", "starting_structure": "a calculated one from the Alexandria database"}, "values": {"unscreened_plasma_energy_of_free_electrons_eV": 3.61, "least_unscreened_plasma_energy_over_polarisations_eV": 2.54, "polarisation_of_plasmon_and_onset": "across c", "lowest_plasmon_eV": 11.74, "interband_onset_eV": null, "reflectance_percent": {"450 nm": 40, "550 nm": 36, "633 nm": 38, "650 nm": 38}, "permittivity_at_633_nm": {"ε1": 3.7, "ε2": 12}, "dip_in_reflectance": {"wavelength_nm": 520, "reflectance_percent": 36}, "interband_ε2": {"0.5 eV": 17, "0.75 eV": 14, "1 eV": 14, "1.25 eV": 14, "1.5 eV": 14, "2 eV": 12, "3 eV": 12, "5 eV": 8.4}, "colour_CIELAB": {"L*": 67, "a*": 3, "b*": -3, "C*": 5}, "sunlight_absorbed_by_an_opaque_piece_percent": 54, "daylight_through_a_10_nm_film_percent": 37, "width_of_hyperbolic_range_eV": 0.03, "absorption_of_a_small_sphere_in_water_um2_per_um3": {"400 to 700 nm": 15, "700 to 1350 nm": 10}, "mean_interband_ε2_from_800_to_2500_nm": 15}, "ground_state": {"method": "r²SCAN", "program": "dft", "energy_above_hull_meV_per_atom": 83, "magnetic_order": "none"}, "notes_on_the_results": {"notes": ["The free electrons' plasma energy is 3.61 eV (4.0 across c and 2.5 along c). The plasmon is given for light polarised across c, where the crystal conducts best. That polarisation's ε₁ first rises through zero at 1.64 eV, but with an ε₂ of 8.1 that is too damped to count as a plasmon. The lowest zero that is sharp, or has little loss, is the plasmon at 11.74 eV.", "For light polarised across c, the ε₂ of the transitions between bands is already over 1 at 0.3 eV, the lowest energy that is looked at, so no onset is given. A clear window, in which it stays under 1 just above the plasmon, is looked for only where the plasmon lies under 5 eV.", "At 633 nm, by axis, ε is 2.4 + 6.6i across c and 6.2 + 24i along c. Depending on the polarisation, it reflects 30% across c and 53% along c, a contrast of 23 points.", "The absorption of a small sphere of it in water has no strong, clear peak between 0.5 and 5 eV, but rises to 67 μm² per μm³ by 5 eV. The sphere's plasmon needs ε₁ near −3.5 and a small ε₂.", "From 2.44 eV to 4.98 eV, ε₁ is negative for one polarisation and positive for another, and that is the widest of several such stretches. But to count as hyperbolic it has to be larger in size than ε₂ in both, and no such range is 0.05 eV wide. Within that stretch it comes nearest at 4.40 eV, where ε is 3.6 + 8.1i across c and −3.4 + 6.2i along c."]}, "run_times": {"this_property": ["r²SCAN single point with independent-particle optics (6 atoms, 392 k-points, 196-point k-mesh for the optics, 95 bands, k·p interpolation between the k-points): 86 s on 4 vCPUs (Intel Xeon)."]}}